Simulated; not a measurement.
{"material": "amorphous Zr₀.₈Al₀.₂O₁.₉ on GaN", "family": "amorphous insulators on GaN and silicon carbide", "design": {"channel": "GaN", "host": "Zr", "guest": "Al", "share": 0.2, "nitrogen": 0}, "what": "one cell of amorphous Zr₀.₈Al₀.₂O₁.₉", "formula": "Al8Zr32O76", "method": "Quenched from the melt with the learned potential PET-MAD, which also gave the vibrations, and relaxed with its cell in r²SCAN (our DFT code). The gap with vibrations is from one snapshot, so its difference from the gap at rest is noisy. A gap is at Γ. It passes over one filled level for every 20 anions, and up to as many empty ones that are spread over fewer than ten atoms. The optical permittivity is from r²SCAN in VASP.", "check_against_measurements": {"summary": "Barriers for holes were compared with 18 photoemission values from three groups, mostly of simple oxides on GaN. A change of insulator within one group's values was 0.63 eV off, against 1.03 eV for predicting no change, but among the metal oxides alone it was hardly better than predicting no change. Barriers for electrons failed the same check (1.6 eV off, no better than no change), and oxynitrides, the interface's own dipole and the other properties are unchecked.", "properties": {"barrier for holes": {"bar": "missed, with an error in a change of 0.63 eV, where 0.5 was allowed and predicting no change gives 1.03", "least_change_taken_as_resolved": "0.65 eV"}}, "failed": {"barrier for electrons": "an error in a change of 1.63 eV, against a bar of 0.50 and 1.60 for predicting no change"}}, "known_limit": "Against 12 measured cases on GaN and SiC, ten of this method's conduction edges were within about 0.8 eV, as often high as low. MgO's was about 3 eV too low, and that of an oxide of Al and Ti 1.5 eV too high. So a change in the barrier for electrons between insulators was no better than predicting none.", "caveats": ["By our own rule, a cell is partly crystallised if its cations' strongest Bragg peak is over half a perfect crystal's. Glassy ones have 0.15 to 0.4 of it, and some lie between.", "The hybrid's gaps of these glasses can miss those of real films by about 2 eV either way. Silica's is 9.9 eV against a measured 8.9 (Afanas'ev and Stesmans, 2000), and MgO's barriers on GaN are 2.3 eV for holes and 0.1 for electrons, against a measured 1.2 and 2.8 (Supardan and colleagues, 2019)."], "quench_ps": 14.1, "partly_crystallised": false, "density_g_cm3": 4.764, "optical_permittivity_zz": 4.168, "gap_ev": {"r2scan": 4.277, "hse06": 5.373, "dielectric_dependent_pbe0": 6.045, "dielectric_dependent_pbe0_with_vibrations": 5.854}, "cations": {"Al": {"anions_around": 4.25, "median_bond_angstrom": 1.773}, "Zr": {"anions_around": 6.312, "median_bond_angstrom": 2.114}}, "largest_force_left_ev_angstrom": 0.057, "structure_from_learned_potential": {"lattice_angstrom": [[11.509, 0.0, 0.0], [0.0, 11.509, 0.0], [0.0, 0.0, 11.509]], "sites_fractional": [["O", 0.4671, 0.701, 0.6339], ["O", 0.2228, 0.3531, 0.8085], ["O", 0.0807, 0.6583, 0.9768], ["O", 0.6976, 0.8426, 0.403], ["O", 0.9851, 0.9867, 0.3929], ["O", 0.3718, 0.4984, 0.676], ["O", 0.7504, 0.6331, 0.5008], ["Zr", 0.555, 0.3065, 0.4559], ["O", 0.8617, 0.382, 0.6086], ["O", 0.517, 0.7351, 0.8707], ["O", 0.9335, 0.0781, 0.9582], ["O", 0.7928, 0.0473, 0.467], ["O", 0.2685, 0.0888, 0.7583], ["O", 0.5703, 0.6096, 0.0491], ["Zr", 0.9196, 0.6732, 0.0954], ["O", 0.4882, 0.8175, 0.1193], ["Zr", 0.6036, 0.8797, 0.803], ["Zr", 0.8138, 0.9545, 0.3175], ["O", 0.8808, 0.0491, 0.1754], ["O", 0.0945, 0.8968, 0.8703], ["O", 0.9984, 0.4717, 0.8229], ["Zr", 0.1813, 0.5628, 0.1537], ["Zr", 0.0416, 0.118, 0.107], ["Zr", 0.6327, 0.7513, 0.5584], ["Zr", 0.5646, 0.807, 0.2882], ["O", 0.2109, 0.1364, 0.337], ["Zr", 0.2509, 0.2813, 0.991], ["O", 0.9266, 0.8415, 0.017], ["O", 0.6771, 0.9412, 0.1841], ["Al", 0.7608, 0.3124, 0.0037], ["Zr", 0.3965, 0.4153, 0.2639], ["Zr", 0.2776, 0.497, 0.536], ["O", 0.4022, 0.2502, 0.9], ["O", 0.3471, 0.3003, 0.1416], ["O", 0.4844, 0.7901, 0.4414], ["O", 0.4185, 0.4425, 0.4446], ["Al", 0.5282, 0.9659, 0.1162], ["O", 0.9683, 0.2346, 0.4545], ["O", 0.2052, 0.4384, 0.3079], ["O", 0.3705, 0.2473, 0.6391], ["Zr", 0.7861, 0.9949, 0.0297], ["O", 0.5721, 0.405, 0.2665], ["Al", 0.8616, 0.3442, 0.4605], ["O", 0.1755, 0.3477, 0.5368], ["O", 0.8179, 0.5888, 0.2213], ["Al", 0.6888, 0.0601, 0.5752], ["O", 0.4541, 0.9844, 0.2578], ["O", 0.3088, 0.6419, 0.8648], ["O", 0.5822, 0.3569, 0.6281], ["Zr", 0.6602, 0.5915, 0.891], ["Zr", 0.9025, 0.533, 0.7005], ["Zr", 0.1849, 0.2332, 0.6819], ["Al", 0.4264, 0.6256, 0.7642], ["O", 0.7732, 0.9225, 0.8565], ["O", 0.5993, 0.6474, 0.2695], ["O", 0.4327, 0.2363, 0.3414], ["O", 0.0188, 0.1874, 0.7263], ["Zr", 0.7361, 0.312, 0.7163], ["O", 0.2473, 0.6656, 0.4936], ["O", 0.1326, 0.1035, 0.5519], ["Zr", 0.256, 0.9205, 0.7994], ["Zr", 0.4154, 0.6925, 0.025], ["O", 0.5632, 0.1377, 0.5356], ["O", 0.2618, 0.7192, 0.1089], ["O", 0.0112, 0.5069, 0.1348], ["O", 0.7462, 0.492, 0.7665], ["Zr", 0.8811, 0.6291, 0.3935], ["Al", 0.9362, 0.3964, 0.2057], ["O", 0.1572, 0.5646, 0.6765], ["O", 0.2005, 0.8249, 0.6593], ["O", 0.8089, 0.3538, 0.1422], ["O", 0.1019, 0.9477, 0.1551], ["O", 0.0748, 0.24, 0.9695], ["Zr", 0.6648, 0.5117, 0.1664], ["O", 0.9497, 0.9458, 0.6722], ["Al", 0.9651, 0.2027, 0.8685], ["O", 0.6067, 0.2863, 0.8356], ["Zr", 0.4316, 0.0814, 0.6454], ["O", 0.3021, 0.8717, 0.9566], ["O", 0.9627, 0.7069, 0.7284], ["Zr", 0.0667, 0.8537, 0.3094], ["O", 0.6858, 0.7312, 0.7314], ["O", 0.7078, 0.1636, 0.0166], ["O", 0.22, 0.1312, 0.0926], ["O", 0.7846, 0.1482, 0.6595], ["O", 0.3515, 0.0, 0.5147], ["Zr", 0.9487, 0.081, 0.5657], ["O", 0.72, 0.3055, 0.4297], ["O", 0.2092, 0.882, 0.4084], ["Zr", 0.0878, 0.7025, 0.5912], ["O", 0.0054, 0.7495, 0.4426], ["Zr", 0.5505, 0.1472, 0.9314], ["O", 0.9245, 0.4397, 0.3562], ["O", 0.3694, 0.5483, 0.1589], ["O", 0.5495, 0.0622, 0.778], ["O", 0.84, 0.2887, 0.8721], ["O", 0.6769, 0.4389, 0.9956], ["Zr", 0.1174, 0.2845, 0.3749], ["Zr", 0.4552, 0.3603, 0.7611], ["Zr", 0.9307, 0.8542, 0.8189], ["Zr", 0.1566, 0.532, 0.856], ["O", 0.8071, 0.6466, 0.9688], ["Al", 0.2158, 0.0294, 0.4495], ["O", 0.9741, 0.5666, 0.5386], ["O", 0.5087, 0.5125, 0.8324], ["O", 0.4112, 0.9032, 0.7088], ["O", 0.2107, 0.4547, 0.0127], ["O", 0.6385, 0.922, 0.6238], ["O", 0.8868, 0.8016, 0.2649], ["Zr", 0.3616, 0.1301, 0.2223], ["Zr", 0.3468, 0.8142, 0.5444], ["O", 0.6006, 0.9652, 0.9733], ["O", 0.0762, 0.7103, 0.2005], ["Zr", 0.1417, 0.8235, 0.0318], ["O", 0.4633, 0.1015, 0.0761], ["O", 0.0311, 0.2682, 0.2152]]}, "structure_after_r2scan": {"lattice_angstrom": [[11.647, 0.141, -0.102], [0.141, 11.453, 0.015], [-0.102, 0.015, 11.371]], "sites_fractional": [["O", 0.468, 0.6956, 0.6337], ["O", 0.212, 0.3521, 0.8074], ["O", 0.0861, 0.6564, 0.9791], ["O", 0.7241, 0.8064, 0.4024], ["O", 0.9846, 0.993, 0.389], ["O", 0.3709, 0.4963, 0.6752], ["O", 0.7547, 0.6195, 0.5308], ["Zr", 0.556, 0.3047, 0.4524], ["O", 0.8572, 0.3905, 0.6094], ["O", 0.5146, 0.7345, 0.8724], ["O", 0.9351, 0.0753, 0.9533], ["O", 0.788, 0.038, 0.4677], ["O", 0.2672, 0.086, 0.7559], ["O", 0.5688, 0.6077, 0.0564], ["Zr", 0.9159, 0.6784, 0.0995], ["O", 0.496, 0.8132, 0.1229], ["Zr", 0.6041, 0.878, 0.8077], ["Zr", 0.8169, 0.9552, 0.3143], ["O", 0.8824, 0.0497, 0.1734], ["O", 0.1011, 0.898, 0.8697], ["O", 0.9908, 0.4903, 0.8094], ["Zr", 0.1788, 0.5629, 0.1494], ["Zr", 0.044, 0.1201, 0.1069], ["Zr", 0.634, 0.744, 0.5666], ["Zr", 0.5739, 0.7978, 0.2913], ["O", 0.2119, 0.1316, 0.3293], ["Zr", 0.2496, 0.2786, 0.9864], ["O", 0.9293, 0.8429, 0.0115], ["O", 0.679, 0.9401, 0.1913], ["Al", 0.7617, 0.3115, 0.0053], ["Zr", 0.3933, 0.4111, 0.2608], ["Zr", 0.2774, 0.4966, 0.531], ["O", 0.4038, 0.2519, 0.8975], ["O", 0.3477, 0.2954, 0.1368], ["O", 0.4963, 0.8041, 0.4468], ["O", 0.4191, 0.4401, 0.4435], ["Al", 0.5328, 0.9625, 0.1193], ["O", 0.9639, 0.2425, 0.452], ["O", 0.2071, 0.4352, 0.3069], ["O", 0.369, 0.2463, 0.641], ["Zr", 0.7905, 0.9947, 0.0267], ["O", 0.5683, 0.3962, 0.2645], ["Al", 0.8568, 0.353, 0.4603], ["O", 0.1757, 0.35, 0.5358], ["O", 0.8051, 0.6051, 0.2236], ["Al", 0.6901, 0.0572, 0.5801], ["O", 0.4568, 0.9813, 0.2592], ["O", 0.3085, 0.6383, 0.8673], ["O", 0.5825, 0.3568, 0.6259], ["Zr", 0.6572, 0.591, 0.8965], ["Zr", 0.8818, 0.5529, 0.6902], ["Zr", 0.1834, 0.2327, 0.6804], ["Al", 0.4231, 0.6227, 0.7654], ["O", 0.775, 0.9265, 0.8512], ["O", 0.586, 0.6333, 0.2864], ["O", 0.431, 0.2323, 0.342], ["O", 0.0192, 0.189, 0.7223], ["Zr", 0.738, 0.3166, 0.7161], ["O", 0.249, 0.6665, 0.4868], ["O", 0.1314, 0.116, 0.538], ["Zr", 0.2618, 0.9164, 0.8007], ["Zr", 0.4127, 0.691, 0.0275], ["O", 0.5633, 0.134, 0.5379], ["O", 0.2645, 0.7199, 0.118], ["O", 0.0053, 0.5146, 0.1424], ["O", 0.7409, 0.4908, 0.7709], ["Zr", 0.8643, 0.6475, 0.3977], ["Al", 0.9357, 0.4011, 0.2106], ["O", 0.1629, 0.5679, 0.6708], ["O", 0.2083, 0.8221, 0.6585], ["O", 0.8105, 0.3573, 0.1451], ["O", 0.1024, 0.9493, 0.1537], ["O", 0.0723, 0.2384, 0.9684], ["Zr", 0.6634, 0.5067, 0.1725], ["O", 0.9586, 0.9521, 0.6666], ["Al", 0.965, 0.2014, 0.8649], ["O", 0.6101, 0.2836, 0.8354], ["Zr", 0.4318, 0.0801, 0.6441], ["O", 0.3063, 0.8658, 0.9611], ["O", 0.9656, 0.7177, 0.7256], ["Zr", 0.0672, 0.8548, 0.3077], ["O", 0.6878, 0.7256, 0.741], ["O", 0.7105, 0.1637, 0.0185], ["O", 0.2208, 0.1284, 0.088], ["O", 0.7872, 0.1493, 0.657], ["O", 0.3494, 0.9992, 0.5139], ["Zr", 0.9459, 0.0862, 0.5596], ["O", 0.72, 0.3044, 0.4319], ["O", 0.2067, 0.8812, 0.4106], ["Zr", 0.0881, 0.7056, 0.5888], ["O", 0.9977, 0.7581, 0.4411], ["Zr", 0.5527, 0.1483, 0.9324], ["O", 0.9086, 0.4525, 0.3569], ["O", 0.365, 0.5406, 0.149], ["O", 0.5502, 0.06, 0.7795], ["O", 0.8414, 0.2899, 0.8741], ["O", 0.6725, 0.4356, 0.9993], ["Zr", 0.1183, 0.2766, 0.3806], ["Zr", 0.4602, 0.3599, 0.7584], ["Zr", 0.936, 0.8645, 0.817], ["Zr", 0.1493, 0.5306, 0.85], ["O", 0.8021, 0.6489, 0.9737], ["Al", 0.2161, 0.0292, 0.4466], ["O", 0.9722, 0.5761, 0.5377], ["O", 0.5091, 0.5108, 0.8341], ["O", 0.4159, 0.9019, 0.7093], ["O", 0.1993, 0.449, 0.0119], ["O", 0.6447, 0.9168, 0.6261], ["O", 0.8916, 0.8071, 0.252], ["Zr", 0.363, 0.1261, 0.2205], ["Zr", 0.3492, 0.8114, 0.5412], ["O", 0.607, 0.9618, 0.9769], ["O", 0.0789, 0.7153, 0.1971], ["Zr", 0.1436, 0.8211, 0.0331], ["O", 0.4676, 0.0992, 0.0759], ["O", 0.0309, 0.2714, 0.218]]}, "run_times": ["r²SCAN and HSE06 on the channel's crystal in our DFT code (4 atoms): 11 s on 16 vCPUs (Intel Xeon).", "melt, quench and vibrations of the glass with PET-MAD, 6 runs (116 atoms): 927 to 3,151 s each on 4 vCPUs (AMD EPYC, Intel Xeon).", "r²SCAN relaxation of the glass in our DFT code, 6 runs (116 atoms): 116 to 660 s each on 16 vCPUs (AMD EPYC, Intel Xeon).", "levels of the glass in our DFT code, once with HSE06 and twice with dielectric-dependent PBE0, 6 runs (116 atoms): 345 to 671 s each on 16 vCPUs (AMD EPYC, Intel Xeon).", "melt and quench of the insulator on the channel with PET-MAD, 10 runs (293 atoms): 1,340 to 3,391 s each on 16 vCPUs (AMD EPYC, Intel Xeon).", "r²SCAN relaxation of the stack in our DFT code, 10 runs (383 atoms): 387 to 665 s each on 16 vCPUs (AMD EPYC, Intel Xeon)."]}